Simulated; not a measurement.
{"formula": "Ca3V2O8", "space_group": "C2/m", "property": "infrared spectrum", "method": {"name": "r²SCAN, from the harmonic vibrations at Γ and the Born charges", "program": "dft", "known_error": "In our tests of r²SCAN on 200 measured infrared and Raman lines of 41 crystals, half of the frequencies were within 1.6% and nine in ten within 7%, soft ones worst, but no intensity was compared with a measurement."}, "notes": ["By symmetry, the optical modes are 11Ag + 7Bg, seen in Raman spectra alone; and 7Au + 11Bu, seen in infrared spectra alone.", "The lines are at their harmonic, transverse frequencies, and a negative one is imaginary. Stability away from Γ wasn't calculated. Only some are described one by one, mostly the strongest. Intensities are areas, averaged over directions and for a mole of the formula as it's written. A relative one has the largest as 100, and is null where symmetry forbids the line. Brackets give the direction of the field that is absorbed. Only the main shares of the kinetic energy are given. A line with no motion named may still stretch bonds.", "The remaining notes are on the crystal's structure and ground state.", "In our tests on thirteen oxides of pentavalent V, the gap in r²SCAN was from 13% narrower than the measured one to 30% wider, and more often wider."], "caution": "Some of these results are doubtful; see the notes after them.", "structure": {"cell": {"a": 9.819, "b": 5.498, "c": 6.838, "beta": 114.37}, "sites": [["Ca", "2a", 0, 0, 0], ["Ca", "4i", 0.1763, 0, 0.5851], ["V", "4i", 0.3943, 0, 0.2079], ["O", "4i", 0.2577, 0, 0.3055], ["O", "4i", 0.3177, 0, 0.9387], ["O", "8j", -0.0013, 0.2407, 0.2947]], "relaxed_in": "r²SCAN", "starting_structure": "a calculated one from the Materials Project"}, "values": {"infrared_active_lines": 18, "strongest_line_cm-1": null, "as_calculated_for_the_unstable_structure": {"strongest_line_cm-1": 801, "its_intensity_km_per_mol": 2446, "total_intensity_km_per_mol": 10164, "highest_polar_longitudinal_frequency_cm-1": 1011, "lines": [{"frequency_cm-1": -54, "symmetry": "Bg", "relative_intensity": null, "raman_active": true, "kinetic_energy": "O 85%", "motion": "turns VO₄ groups"}, {"frequency_cm-1": 48, "symmetry": "Au (∥ b)", "relative_intensity": 11, "raman_active": false, "kinetic_energy": "O 61%, Ca 39%"}, {"frequency_cm-1": 139, "symmetry": "Au (∥ b)", "relative_intensity": 21, "raman_active": false, "kinetic_energy": "O 66%, Ca 33%"}, {"frequency_cm-1": 143, "symmetry": "Bu (⊥ b)", "relative_intensity": 22, "raman_active": false, "kinetic_energy": "Ca 73%, O 21%"}, {"frequency_cm-1": 244, "symmetry": "Bu (⊥ b)", "relative_intensity": 10, "raman_active": false, "kinetic_energy": "Ca 71%, O 21%"}, {"frequency_cm-1": 297, "symmetry": "Bu (⊥ b)", "relative_intensity": 26, "raman_active": false, "kinetic_energy": "Ca 74%, O 17%"}, {"frequency_cm-1": 784, "symmetry": "Bu (⊥ b)", "relative_intensity": 88, "raman_active": false, "kinetic_energy": "O 67%, V 33%", "motion": "stretches V–O antisymmetrically"}, {"frequency_cm-1": 801, "symmetry": "Au (∥ b)", "relative_intensity": 100, "raman_active": false, "kinetic_energy": "O 63%, V 36%", "motion": "stretches V–O antisymmetrically"}, {"frequency_cm-1": 853, "symmetry": "Bu (⊥ b)", "relative_intensity": 48, "raman_active": false, "kinetic_energy": "O 84%, V 16%", "motion": "stretches V–O"}, {"frequency_cm-1": 932, "symmetry": "Bu (⊥ b)", "relative_intensity": 43, "raman_active": false, "kinetic_energy": "O 86%", "motion": "stretches V–O"}], "all_absorbing_lines_cm-1": [46, 48, 63, 139, 143, 176, 237, 244, 297, 355, 364, 381, 383, 396, 784, 801, 853, 932], "their_relative_intensities": [7, 11, 5, 21, 22, 7, 9, 10, 26, 9, 0, 8, 1, 0, 88, 100, 48, 43]}}, "ground_state": {"method": "r²SCAN", "program": "dft", "energy_above_hull_meV_per_atom": 0, "magnetic_order": "none"}, "notes_on_the_results": {"notes": ["The second strongest line, at 784 cm⁻¹, is 88% as strong as the strongest, so a small error could make them change places. No line or strength counts as a value, since the structure is unstable.", "The Born charges, as means over directions and each element's atoms, are 2.78 for Ca, 3.51 for V and −1.92 for O.", "An imaginary frequency means that in r²SCAN the crystal would distort along that vibration. Moving the atoms along the vibration at 54i cm⁻¹ would lower the space group to P-1.", "The polar mode at 48 cm⁻¹ is so soft that a small error in the forces would move it far."]}, "run_times": {"this_property": ["r²SCAN DFPT Γ-point phonons, permittivity and Born charges with their ground state (13 atoms, 60 k-points): 5.9 min on 16 vCPUs (Intel Xeon)."]}}